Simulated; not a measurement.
{"formula": "Cu3V2O8", "space_group": "P2_1/c", "property": "pair of antisites", "of": {"defect": "Cu and V on each other's sites", "charge": 0}, "method": {"name": "r²SCAN supercell, relaxed in a fixed cell", "program": "dft", "known_error": "It wasn't checked against measurement; in our tests larger cells changed it by up to 0.52 eV, and may change it by more where the two atoms aren't neighbours or leave their sites."}, "notes": ["Those differ slightly, which adds to the error of any difference between the runs, and can by itself fail a check.", "Two nearby atoms of unlike elements, from among Cu and V, were exchanged in an antiferromagnetic supercell of 78 atoms that repeats every 10.1 Å, and all atoms were relaxed in the fixed cell.", "Only the neutral defect was calculated, though in a crystal with a gap a charged one may cost less.", "An element's sites are numbered in the order in which the structure lists them.", "The remaining notes are on the crystal's structure and ground state.", "r²SCAN can choose the wrong magnetic order, or give one to a crystal that really has none."], "caution": "The crystal's structure or ground state is in some doubt; see the notes after the results.", "structure": {"cell": {"a": 6.226, "b": 7.924, "c": 6.445, "beta": 110.22}, "sites": [["Cu", "2a", 0, 0, 0], ["Cu", "4e", 0.263, 0.2434, 0.3946], ["V", "4e", 0.2543, 0.6168, 0.1466], ["O", "4e", 0.0242, 0.7375, 0.5474], ["O", "4e", 0.2314, 0.0103, 0.8596], ["O", "4e", 0.248, 0.0045, 0.4322], ["O", "4e", 0.4938, 0.224, 0.2636]], "relaxed_in": "r²SCAN", "starting_structure": "a measured one from the Crystallography Open Database"}, "values": {"energy_to_exchange_two_nearby_atoms_eV": 2.87}, "ground_state": {"method": "r²SCAN", "program": "dft", "energy_above_hull_meV_per_atom": 1, "magnetic_order": "antiferromagnetic"}, "notes_on_the_results": {"notes": ["The cheapest pair is Cu2–V (3.59 Å), whose exchange takes 2.87 eV.", "The mean distance to the atoms that were nearest to each site goes from 1.94 to 1.93 Å with V on Cu2's site (4 O) and from 1.72 to 1.93 Å with Cu on V's site (4 O, which end at 1.78 to 2.22 Å). The distances that shorten by 0.4 Å or more, to under 3.6 Å, are 1 O–V from 2.33 to 1.66 Å, 1 Cu–O from 2.68 to 2.18 Å and 1 Cu–Cu from 4.02 to 3.58 Å.", "The exchanged atoms' moments: V +0.7 μB, against +0.0 on its own site; Cu −0.7 μB, against −0.6 on its own site. Each is counted in a sphere whose size follows the atom's shortest bond, so part of a change can come from that. The crystal's gap in r²SCAN is 1.16 eV, and the swap leaves 1.0 electrons in it, about 0.3 eV above the valence band, and 1.0 electrons in it, about 0.7 eV above the valence band. Its empty levels lie down to about 0.2 eV under the conduction band, and further filled levels lie up to about 0.3 eV above the valence band.", "A learned potential (PET-OMat) gave DFT its first guesses. It also pushed the atoms around this pair to look for other minima, and the lowest that it reached in that way led DFT to the same energy as another starting structure. Also relaxed: Cu2–V (3.29 Å), 0.28 eV higher; Cu2–V (3.26 Å), 0.36 eV higher; Cu2–V (3.35 Å), 0.51 eV higher; Cu1–V (3.32 Å), 0.82 eV higher; Cu1–V (3.40 Å), 1.00 eV higher.", "The remaining notes are on the crystal's structure and ground state.", "Without a U, the gap in r²SCAN of a compound with moments on an open d shell can be several times too narrow."]}, "run_times": {"this_property": ["The learned potential PET-OMat, relaxations of a supercell with an antisite pair (78 atoms, 6 defect positions): 1.9 min on 16 vCPUs (Intel Xeon).", "r²SCAN relaxation in a fixed cell, with its SCF unconverged (78 atoms, 8 k-points, spin-polarised): 9.7 min on 16 vCPUs (AMD EPYC).", "r²SCAN relaxation in a fixed cell (78 atoms, 8 k-points, spin-polarised, 14 steps): 72 min on 32 vCPUs (AMD EPYC).", "r²SCAN single point, 19 runs (spin-polarised): from 11 s (26 atoms, 24 k-points) to 4.7 min (78 atoms, 8 k-points) on 16 vCPUs, summing to 24 min.", "r²SCAN relaxation in a fixed cell, 9 runs (78 atoms, 8 k-points, spin-polarised): from 61 s (5 steps) to 3.6 min (8 steps) on 16 vCPUs (AMD EPYC), summing to 21 min.", "Together these used 53 vCPU-hours.", "Its runs, timed or not, include those on the perfect crystal."]}}